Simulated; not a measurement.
{"formula": "CrAsSe", "space_group": "Pca2_1", "property": "relaxed structure and formation energy", "method": {"name": "r²SCAN", "program": "dft", "known_error": "On compounds other than oxides and halides in our tests, it missed measured formation enthalpies by 0.06 eV per atom and volumes by 1.6% on average. Its competing phases and elements may have used any of our builds. Put on one zero, their energies agreed within 0.13 meV per atom in nine of ten, but about one magnetic run in fifty ended in another state."}, "notes": ["A learned potential took the relaxation's first steps, and DFT finished it. No distortion of lower symmetry was looked for, except any that an order of spins or orbitals brings, so the crystal may be unstable against one.", "The hull is built from a list of measured and predicted phases of these elements, in the same method. Most of those were relaxed by a learned potential and then loosely by DFT, which in a few left the potential's cell as it was.", "In our tests the cohesive energies of 22 transition metals missed by 0.4 eV per atom on average, and a compound carries its elements' errors in proportion.", "Our list of phases has no other structure of this formula, so none was compared.", "r²SCAN can choose the wrong magnetic order, or give one to a crystal that really has none."], "caution": "Some of these results are doubtful; see the notes after them.", "values": {"formation_energy_eV_per_atom": -0.525, "energy_above_hull_meV_per_atom": 31, "cohesive_energy_eV_per_atom": 3.49, "band_gap_eV": 1.11, "gap_is_direct": false, "least_direct_gap_eV": 1.48, "density_g_per_cm3": 5.96, "volume_Å3_per_atom": 19.14, "magnetic_order": "ferromagnetic", "kind_of_order_is_decided_in_this_method": true, "net_moment_μB_per_formula_unit": 3.0, "dimensions_of_bonding": 3, "is_polar": true, "nearest_neighbours_Å": {"As–Se": 2.43, "Cr–As": 2.54}, "neighbours": {"Cr": "3 As at 2.54 Å and 3 Se at 2.58 Å [CrAs₃Se₃ octahedron, angles 85 to 96°]", "As": "1 Se at 2.43 Å and 3 Cr at 2.54 Å", "Se": "1 As at 2.43 Å and 3 Cr at 2.58 Å"}, "lowest_mixture_of_other_formulas": [{"formula": "Cr2Se3", "space_group": "R-3", "share_of_atoms": 0.556, "formation_energy_eV_per_atom": -0.834, "structure_is_from": "the Materials Project"}, {"formula": "CrAs2", "space_group": "Pnnm", "share_of_atoms": 0.333, "formation_energy_eV_per_atom": -0.276, "structure_is_by_analogy": true}, {"formula": "As", "share_of_atoms": 0.111}], "energy_above_that_mixture_meV_per_atom": 31}, "structure": {"cell": {"a": 6.119, "b": 6.139, "c": 6.113}, "sites": [["Cr", "4a", 0.0022, 0.2479, 0], ["As", "4a", 0.1172, 0.1312, 0.3822], ["Se", "4a", 0.1118, 0.6385, 0.1107]], "relaxed_in": "r²SCAN", "before_relaxation": {"source": "a calculated one from the Alexandria database", "space_group": "Pca2_1", "cell": {"a": 6.123, "b": 6.146, "c": 6.116}, "sites": [["Cr", "4a", 0.0013, 0.249, 0], ["As", "4a", 0.1198, 0.1286, 0.3802], ["Se", "4a", 0.1129, 0.637, 0.1122]]}}, "notes_on_the_results": {"notes": ["Through its 3 Se, Cr shares corners with 6 Cr (Cr–Se–Cr 115°). That count leaves out As.", "The formation energy is relative to antiferromagnetic bcc Cr, black As (not its usual form) and trigonal Se.", "The band gap is indirect, from a point near k = (0.39, 0.35, 0.01) to a point near k = (0.45, 0.5, 0.44). Both edges of the gap belong to the majority spin. The least direct gap within one spin lies at a point near k = (0.38, 0.33, 0.05). Here k is in the reciprocal axes of the conventional cell.", "Without a U, the gap in r²SCAN of a compound with moments on an open d shell can be several times too narrow."]}, "run_times": {"relaxation_and_ground_state": ["The learned potential PET-OMat, first guess at the structure, which DFT may not use (12 atoms): 9 s on 4 vCPUs (AMD EPYC).", "r²SCAN single point, 17 runs: from 11 s (12 atoms, 36 k-points, light settings) to 23 s (12 atoms, 54 k-points, spin-polarised) on 4 vCPUs (AMD EPYC), summing to 5.2 min.", "r²SCAN single point, 5 runs (spin-polarised): from 11 s (24 atoms, 16 k-points, light settings) to 75 s (24 atoms, 108 k-points) on 16 vCPUs (AMD EPYC), summing to 2.4 min.", "r²SCAN relaxation, 3 runs (spin-polarised): from 17 s (12 atoms, 54 k-points, 6 steps) to 1.8 min (24 atoms, 4×4×4 k-mesh, 5 steps) on 16 vCPUs, summing to 2.3 min.", "r²SCAN single point with band energies, 4 runs (12 atoms, 200 k-points, spin-polarised): from 19 s (bands at 25 k-points) to 40 s (bands at 85 k-points) on 16 vCPUs, summing to 2.1 min.", "Together these used 2.2 vCPU-hours."]}}